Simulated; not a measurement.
{"formula": "KAsO3", "space_group": "Pbcn", "property": "band gap", "method": {"name": "HSE06, without phonons or spin–orbit coupling, but for the values that name the coupling", "program": "dft", "known_error": "In our tests on crystals other than halides to which it gave 4 to 6 eV, HSE06 missed 14 measured band gaps by 0.4 eV on average, nearly always too narrow, and 28 edges of absorption by as much, either way."}, "structure": {"cell": {"a": 11.373, "b": 11.504, "c": 4.904}, "sites": [["K", "4c", 0, 0.1098, 0.25], ["K", "4c", 0, 0.6896, 0.25], ["As", "8d", 0.2304, 0.4114, 0.2192], ["O", "8d", 0.1263, 0.1002, 0.7475], ["O", "8d", 0.1393, 0.3058, 0.2891], ["O", "8d", 0.1865, 0.4582, 0.8895]], "relaxed_in": "r²SCAN", "starting_structure": "a measured one from the Crystallography Open Database"}, "values": {"band_gap_eV": 5.32, "gap_type": "direct", "valence_top_at": "Γ", "conduction_bottom_at": "Γ", "least_direct_gap_eV": 5.32, "band_gap_with_spin_orbit_eV": 5.32}, "ground_state": {"method": "r²SCAN", "program": "dft", "energy_above_hull_meV_per_atom": 0, "band_gap_eV": 4.12, "magnetic_order": "none"}, "notes_on_the_results": {"notes": ["Spin–orbit coupling doesn't change the gap in r²SCAN on this structure, and so is taken not to change HSE06's."]}, "run_times": {"this_property": ["HSE06 single point with band energies (40 atoms, 8 k-points, bands at 4 k-points): 62 s on 16 vCPUs (Intel Xeon).", "r²SCAN+SOC single point with band energies (40 atoms, 16 k-points, with a search for the band edges over many further k-points): 54 s on 16 vCPUs (Intel Xeon).", "Together these used 31 vCPU-minutes.", "Of these, the runs added for a study of the band edges with spin–orbit coupling (methods run: r²SCAN+SOC) used 14 vCPU-minutes.", "A calculation may also rest on runs that weren't added for it."]}}